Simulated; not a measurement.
{"formula": "La4Pd3Cu", "space_group": "Pmm2", "property": "electric field gradients and quadrupole couplings", "method": {"name": "r²SCAN", "program": "our DFT code", "known_error": "In our tests on 74 crystals, 83 quadrupole couplings of various elements lay typically 10% from the measured ones, and within 25% four times in five, though small ones can be far off."}, "notes": ["The gradients are for atoms at rest. Vzz is the tensor's principal value of largest size. A coupling is the size of eQVzz/h, for the isotope's tabulated quadrupole moment Q (Stone, IAEA, INDC(NDS)-0833, 2021). A site's number counts its element's sites in the structure's order."], "caution": "Some of these results are doubtful; see the notes after them.", "values": {"sites": {"La1": {"Vzz_1e21_V_per_m2": -3.39, "asymmetry": 0.03, "isotope": "139La", "quadrupole_coupling_size_MHz": 16.9, "highest_NQR_line_MHz": 3.61}, "La2": {"Vzz_1e21_V_per_m2": 4.11, "asymmetry": 0.92, "isotope": "139La", "quadrupole_coupling_size_MHz": 20.5, "highest_NQR_line_MHz": 3.98}, "La3": {"Vzz_1e21_V_per_m2": -3.13, "asymmetry": 0.81, "isotope": "139La", "quadrupole_coupling_size_MHz": 15.6, "highest_NQR_line_MHz": 3.1}, "La4": {"Vzz_1e21_V_per_m2": 3.52, "asymmetry": 0.83, "isotope": "139La", "quadrupole_coupling_size_MHz": 17.5, "highest_NQR_line_MHz": 3.48}, "Pd1": {"Vzz_1e21_V_per_m2": 4.77, "asymmetry": 0.75, "isotope": "105Pd", "quadrupole_coupling_size_MHz": 76.2, "highest_NQR_line_MHz": 21.0}, "Pd2": {"Vzz_1e21_V_per_m2": 4.57, "asymmetry": 0.63, "isotope": "105Pd", "quadrupole_coupling_size_MHz": 72.9, "highest_NQR_line_MHz": 20.5}, "Pd3": {"Vzz_1e21_V_per_m2": 7.63, "asymmetry": 0.68, "isotope": "105Pd", "quadrupole_coupling_size_MHz": 122, "highest_NQR_line_MHz": 34.0}, "Cu": {"Vzz_1e21_V_per_m2": 3.24, "asymmetry": 0.67, "Vzz_axis": "along a", "isotope": "63Cu", "quadrupole_coupling_size_MHz": 17.2, "highest_NQR_line_MHz": 9.25}}}, "structure": {"cell": {"a": 3.972, "b": 4.632, "c": 11.125}, "sites": [["La", "1a", 0, 0, 0], ["La", "1b", 0, 0.5, 0.2701], ["La", "1c", 0.5, 0, 0.4998], ["La", "1d", 0.5, 0.5, 0.768], ["Pd", "1a", 0, 0, 0.7223], ["Pd", "1b", 0, 0.5, 0.5458], ["Pd", "1c", 0.5, 0, 0.2116], ["Cu", "1d", 0.5, 0.5, 0.0586]], "relaxed_in": "r²SCAN", "starting_structure": "a calculated one from the Alexandria database"}, "ground_state": {"method": "r²SCAN", "program": "our DFT code", "energy_above_hull_meV_per_atom": 9, "magnetic_order": "none"}, "notes_on_the_results": {"notes": ["By Löwdin's projections, Cu's d orbitals hold 9.69 electrons, and dxy + dx²−y² − (dxz + dyz)/2 − dz² is 0.00, with z along the axis of Vzz. These counts move charge from anions to cations, so they compare only between sites with like neighbours, and to about 0.03 electron. A positive imbalance makes Vzz more positive, but uneven p orbitals, which aren't counted, often outweigh it.", "The gradient at Pd1, Pd2 and Pd3 is what is left of large parts that cancel. In our repeats of gradients over 0.3 × 10²¹ V/m² that passed our other checks, our DFT code's and VASP's sizes differed by over a quarter at 3 of 36 sites of Pd and 12 of 55 of Pt.", "At La1, La2, La3, La4, Pd1, Pd2 and Pd3, a coarser mesh of k-points may change the gradient by up to a quarter, or by 0.04 × 10²¹ V/m² where it is small.", "Where the asymmetry is near 1, Vzz's sign and axis say little."]}, "run_times": {"this_property": ["Our DFT code, r²SCAN single point with electric field gradients, 2 runs (8 atoms): 27 s (880 k-points) and 55 s (1,950 k-points) on 16 vCPUs (AMD EPYC).", "Our DFT code, r²SCAN single point (8 atoms, 432 k-points): 82 s on 4 vCPUs (AMD EPYC).", "Together these used 27 vCPU-minutes."]}}